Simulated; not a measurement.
{"formula": "Na5YW4O16", "space_group": "I4_1/a", "property": "electric field gradients and quadrupole couplings", "method": {"name": "r²SCAN", "program": "dft", "known_error": "In our tests on 74 crystals, 83 quadrupole couplings of various elements lay typically 10% from the measured ones, and within 25% four times in five, though small ones can be far off."}, "notes": ["The gradients are for atoms at rest. Vzz is the tensor's principal value of largest size. A coupling is the size of eQVzz/h, for the isotope's tabulated quadrupole moment Q (Stone, IAEA, INDC(NDS)-0833, 2021). A site's number counts its element's sites in the structure's order.", "Spin–orbit coupling is left out, which can move the gradients at and beside W. In our tests it moved some heavy elements' by next to nothing, and Bi's in Bi₂Se₃ by over half.", "We haven't compared a gradient at W with measurement, so the known error doesn't cover it.", "The remaining notes are on the crystal's structure and ground state.", "In a wide-gap oxide of Ti, V, Nb, Ta, Mo or W, the gap in r²SCAN is typically 0 to 15% below the measured edge of absorption, by our tests."], "caution": "Some of these results are doubtful; see the notes after them.", "structure": {"origin_choice": 2, "cell": {"a": 11.436, "c": 11.262}, "sites": [["Na", "4a", 0, 0.25, 0.125], ["Na", "16f", 0.1198, 0.0447, 0.8447], ["Y", "4b", 0, 0.25, 0.625], ["W", "16f", 0.093, 0.0669, 0.3642], ["O", "16f", 0.0303, 0.398, 0.275], ["O", "16f", 0.0608, 0.3644, 0.7886], ["O", "16f", 0.0808, 0.4283, 0.5582], ["O", "16f", 0.1837, 0.465, 0.9807]], "relaxed_in": "r²SCAN", "starting_structure": "a calculated one from the Materials Project"}, "values": {"sites": {"Na1": {"Vzz_1e21_V_per_m2": -1.02, "asymmetry": 0.0, "Vzz_axis": "along c", "isotope": "23Na", "quadrupole_coupling_size_MHz": 2.57, "highest_NQR_line_MHz": 1.28}, "Na2": {"Vzz_1e21_V_per_m2": 0.87, "asymmetry": 0.99, "isotope": "23Na", "quadrupole_coupling_size_MHz": 2.2, "highest_NQR_line_MHz": 1.27}, "Y": {"Vzz_1e21_V_per_m2": -2.02, "asymmetry": 0.0}, "W": {"Vzz_1e21_V_per_m2": -17.5, "asymmetry": 0.18}, "O1": {"Vzz_1e21_V_per_m2": 1.45, "asymmetry": 0.82, "isotope": "17O", "quadrupole_coupling_size_MHz": 0.895, "highest_NQR_line_MHz": 0.244}, "O2": {"Vzz_1e21_V_per_m2": 2.63, "asymmetry": 0.23, "isotope": "17O", "quadrupole_coupling_size_MHz": 1.63, "highest_NQR_line_MHz": 0.483}, "O3": {"Vzz_1e21_V_per_m2": 2.64, "asymmetry": 0.39, "isotope": "17O", "quadrupole_coupling_size_MHz": 1.63, "highest_NQR_line_MHz": 0.476}, "O4": {"Vzz_1e21_V_per_m2": -1.11, "asymmetry": 0.86, "isotope": "17O", "quadrupole_coupling_size_MHz": 0.685, "highest_NQR_line_MHz": 0.185}}}, "ground_state": {"method": "r²SCAN", "program": "dft", "energy_above_hull_meV_per_atom": 0, "magnetic_order": "none"}, "notes_on_the_results": {"notes": ["Where the asymmetry is near 1, Vzz's sign and axis say little."]}, "run_times": {"this_property": ["r²SCAN single point with electric field gradients (52 atoms, 4×4×4 k-mesh): 17 s on 16 vCPUs (AMD EPYC)."]}}